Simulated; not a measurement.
{"formula": "Ti5FeZn4", "space_group": "P4/mmm", "property": "Bader charges", "method": {"name": "r²SCAN, with Bader's analysis of the density", "program": "our DFT code", "known_error": "In our tests on over 100 crystals, our DFT code's and VASP's mean charges of an element differed by 0.01 e in the median, and by about 0.3 e at most, in perchlorates, where our DFT code's match a calculation with all the electrons."}, "notes": ["Sites are numbered by element in the order of the structure's list, and are given only where an element's atoms differ by 0.05 e or more.", "A Bader charge is not an oxidation state: in a salt it's usually smaller, and in an alloy it also counts how the atoms share the space.", "Our own script averages the atoms' charges, and gives any maximum of the density on a bond between two like atoms of a non-metal or metalloid to those atoms.", "Electrons between the atoms, as in an electride, count as an atom's unless the density has a maximum there.", "The remaining notes are on the crystal's structure and ground state.", "r²SCAN puts the magnetic metals Cr, Fe and Co too low in energy beside many of their compounds, so one that has been made can seem unstable, most of all where that element is among its competing phases.", "r²SCAN can give a metal moments that are too large, or that the real one lacks, and can choose the wrong order."], "structure": {"cell": {"a": 3.019, "c": 16.484}, "sites": [["Ti", "1a", 0, 0, 0], ["Ti", "2g", 0, 0, 0.2084], ["Ti", "2g", 0, 0, 0.4133], ["Fe", "1d", 0.5, 0.5, 0.5], ["Zn", "2h", 0.5, 0.5, 0.1045], ["Zn", "2h", 0.5, 0.5, 0.3113]], "relaxed_in": "r²SCAN", "starting_structure": "a calculated one from the Alexandria database"}, "values": {"mean_charges_e": {"Ti": 1.14, "Fe": -1.36, "Zn": -1.08}, "charges_of_unlike_sites_e": {"Ti1": 1.09, "Ti2": 1.1, "Ti3": 1.19}, "mean_basin_volumes_Å3": {"Ti": 11.6, "Fe": 17.1, "Zn": 18.8}}, "ground_state": {"method": "r²SCAN", "program": "our DFT code", "energy_above_hull_meV_per_atom": 21, "magnetic_order": "ferrimagnetic"}, "run_times": {"this_property": ["Our DFT code, r²SCAN single point with Bader charges (10 atoms, 576 k-points, spin-polarised): 1.7 min on 4 vCPUs (AMD EPYC)."]}}